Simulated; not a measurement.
{"material": "Pm-3n Cr₃Si(100) on P6/mmm TaB₂(10-12)", "family": "joints between two conductors", "design": {"substrate": "TaB2", "film": "Cr3Si", "fit": 1}, "method": "One abrupt interface between two stoichiometric slabs in vacuum, at 0 K, with the film strained to the substrate. Indices are on the axes of each space group's standard setting. Each crystal was relaxed beforehand in r²SCAN+rVV10 in VASP. The learned potential PET-MAD ranked its faces and endings, and with D3 chose the arrangement, and but for magnetic metals and some other magnets set the film's thinning and inner displacements and each slab's far face, which DFT holds as they are. r²SCAN+rVV10 in our DFT code (PAW, 480 eV, dipole correction) relaxed up to 6 Å on each side of the interface, and the same atoms of each slab alone, for up to three pairs of endings. The values are those of the pair with the highest work of separation less the cost of its two cuts, which is the potential's less what the bare slabs gain in DFT.", "check_against_measurements": {"summary": "The works were compared with published values for 30 pairs. The 6 pairs of solid elements, whose values rest on estimated surface energies, were 0.27 J/m² off (root mean square), but the 24 of a metal on a carbide, nitride or boride, mostly measured as liquid drops and then raised by 28% (the median by which the solid metals' calculated surface energies exceed their liquids' measured surface tensions), were 1.3 J/m² too high on average, and their differences hardly beat predicting none (1.15 against 1.26 J/m²). The work functions of 41 faces, nearly all of elements, were 0.31 eV off, and 0.11 eV too low on average. Works between other compounds, and the distance, are unchecked. About a fifth of the library was added after this comparison: most of its magnets, ordered alloys and semimetals, every crystal of over 24 atoms, and those with Pr, Nd or a noble gas.", "properties": {"work of separation": {"bar": "missed, with an error in a change of 1.18 J/m², against a bar of 0.45 and 1.44 for predicting no change", "least_change_taken_as_resolved": "1.45 J/m²"}, "contact potential": {"bar": "missed, with an error in a change of 0.41 eV, against a bar of 0.30 and 0.82 for predicting no change", "least_change_taken_as_resolved": "0.45 eV"}}}, "warnings": ["Nothing tests how far the two crystals would react in time, or whether this interface could be grown. Other faces, endings or oxygen contents can give very different values."], "substrate": {"formula": "TaB2", "space_group": "P6/mmm", "lattice_lengths_A": [3.082, 3.082, 3.31], "face": "(10-12)", "cells_in_the_ending": 1, "outer_planes_before_relaxing": "Ta, B at 0.5 Å, B at 0.9 Å, Ta at 1.4 Å", "on_the_relaxed_bare_face": "each element's outermost atom lies at a depth of 0.0 Å for Ta and 0.0 Å for B", "bare_work_function_eV": 4.15}, "film": {"formula": "Cr3Si", "space_group": "Pm-3n", "lattice_lengths_A": [4.466, 4.466, 4.466], "face": "(100)", "cells_in_the_ending": 1, "outer_planes_before_relaxing": "Cr, Cr₂Si at 1.1 Å, Cr at 2.2 Å", "on_the_relaxed_bare_face": "each element's outermost atom lies at a depth of 0.0 Å for Cr and 0.9 Å for Si", "note": "The lattice lengths are the unstrained crystal's, and the bare levels the strained film's.", "bare_work_function_eV": 4.03}, "fit": "2 cells of Cr₃Si(100) on 2 of TaB₂(10-12), with [01-1] along [1-210], in 38.7 Å² and 96 atoms; the film is strained by −0.5% and −2.4% in the plane and +0.8% along its normal", "values": {"work_of_separation_J_per_m2": 4.37, "shortest_distance_across_A": 2.12, "contact_potential_eV": -0.12}, "standard_errors": {"work_of_separation_J_per_m2": 0.03, "contact_potential_eV": 0.43, "shortest_distance_across_A": 0.11}, "definitions": {"work_of_separation_J_per_m2": "The energy to part the interface into two relaxed slabs, with the film still strained.", "shortest_distance_across_A": "The shortest distance between an atom of the substrate and one of the film.", "contact_potential_eV": "The film's work function less the substrate's, on the bare faces that join.", "standard_errors": "Rough allowances for tied endings, a field in a slab, charge in r²SCAN's bands or a semimetal's gap on the k-mesh. They aren't statistical, and leave out the method's own error."}, "search": ["the learned potential PET-MAD, with D3's dispersion, relaxed 32 placings of 4 pairs of endings, and has a work of separation of 4.62 J/m² for this one", "TaB₂ ends, before relaxing and in one cell of its face, in Ta, B at 0.5 Å, B at 0.9 Å, Ta at 1.4 Å", "Cr₃Si ends, before relaxing and in one cell of its face, in Cr, Cr₂Si at 1.1 Å, Cr at 2.2 Å"], "other_endings": ["in the same DFT with TaB₂ ending in B, B at 0.5 Å, Ta at 0.9 Å, B at 1.4 Å, which ranks 0.14 J/m² behind: contact potential −0.97 eV and work of separation 4.31 J/m², with a bare work function of 5.01 eV for TaB₂ and Cr–B nearest across (its joined cell's furthest atom, of Cr, moved 0.87 Å)", "in the same DFT with Cr₃Si ending in Cr₂Si, Cr at 1.1 Å, Cr₂Si at 2.2 Å, which ranks 0.35 J/m² behind: contact potential +0.72 eV and work of separation 4.06 J/m², with a bare work function of 4.87 eV for Cr₃Si and Cr–B nearest across (its joined cell's furthest atom, of Cr, moved 0.36 Å)", "another pair of endings ties with the first, in this ranking or in the potential's alone, so its values could have come first"], "bonding": "shortest distance across 2.12 Å (Cr–B, the film's atom first); contacts within 1.17 times their covalent radii and 0.7 Å of both atoms' shortest: Cr–B 12.9 per nm² at 2.12–2.58 Å, Si–Ta 2.6 per nm² at 2.56 Å, Cr–Ta 20.7 per nm² at 2.59–3.22 Å", "structure": {"cell_A": [[6.164, 0.0, 0.0], [0.0, 6.281, 0.0], [0.0, 0.0, 38.4]], "symbols": "B B Ta B B Ta B B Ta B B Ta B B Ta B B Ta B B Ta B B Ta B B Ta B B Ta B B Ta B B Ta B B Ta B B Ta B B Ta B B Ta Cr Cr Si Cr Cr Cr Si Cr Cr Cr Si Cr Cr Cr Si Cr Cr Cr Si Cr Cr Cr Si Cr Cr Cr Si Cr Cr Cr Si Cr Cr Cr Si Cr Cr Cr Si Cr Cr Cr Si Cr Cr Cr Si Cr", "substrate_atoms": 48, "positions_from_the_learned_potential_A": [[3.08, 4.45, 7.15], [1.54, 5.24, 7.4], [1.54, 2.97, 7.97], [1.54, 0.52, 8.2], [0.0, 1.27, 8.65], [3.08, 5.21, 9.33], [3.08, 2.79, 9.76], [1.54, 3.58, 10.22], [1.54, 1.2, 10.66], [1.54, 5.12, 11.16], [0.0, 5.88, 11.62], [3.08, 3.49, 12.07], [3.08, 1.1, 12.55], [1.54, 1.85, 13.01], [1.54, 5.73, 13.47], [1.54, 3.36, 13.95], [6.15, 4.11, 14.41], [3.08, 1.76, 14.9], [3.08, 5.64, 15.34], [1.55, 0.16, 15.76], [1.53, 4.03, 16.23], [1.55, 1.7, 16.82], [6.16, 2.37, 17.22], [0.05, 0.04, 17.52], [0.0, 4.45, 7.15], [4.62, 5.24, 7.4], [4.62, 2.97, 7.97], [4.62, 0.52, 8.2], [3.08, 1.27, 8.65], [0.0, 5.21, 9.33], [0.0, 2.79, 9.76], [4.62, 3.58, 10.22], [4.62, 1.2, 10.66], [4.62, 5.12, 11.16], [3.08, 5.88, 11.62], [6.16, 3.49, 12.07], [6.16, 1.1, 12.54], [4.62, 1.85, 13.02], [4.62, 5.74, 13.48], [4.62, 3.36, 13.96], [3.09, 4.11, 14.42], [6.16, 1.74, 14.88], [0.0, 5.63, 15.32], [4.62, 0.11, 15.78], [4.62, 4.0, 16.3], [4.62, 1.66, 16.75], [3.03, 2.53, 17.54], [3.06, 0.12, 17.56], [5.63, 3.94, 31.01], [1.07, 2.28, 31.0], [0.27, 6.25, 31.25], [1.81, 4.68, 30.22], [5.68, 5.49, 28.94], [4.1, 3.88, 28.94], [0.27, 3.11, 28.89], [1.81, 4.68, 27.85], [5.66, 3.9, 26.7], [1.04, 2.32, 26.7], [0.27, 6.25, 26.7], [1.81, 4.68, 25.59], [5.67, 5.47, 24.46], [4.11, 3.9, 24.46], [0.27, 3.11, 24.46], [1.81, 4.68, 23.34], [5.67, 3.9, 22.2], [1.04, 2.33, 22.21], [0.27, 6.25, 22.24], [1.79, 4.67, 21.08], [5.69, 5.5, 20.0], [4.08, 3.91, 19.86], [0.27, 3.1, 19.95], [1.88, 4.48, 18.81], [2.55, 0.8, 31.01], [4.15, 5.42, 31.0], [3.35, 3.11, 31.25], [4.89, 1.54, 30.22], [2.6, 2.35, 28.94], [1.02, 0.74, 28.94], [3.35, 6.25, 28.89], [4.89, 1.54, 27.85], [2.58, 0.76, 26.7], [4.12, 5.46, 26.7], [3.35, 3.11, 26.7], [4.89, 1.54, 25.59], [2.59, 2.33, 24.46], [1.03, 0.76, 24.46], [3.35, 6.25, 24.46], [4.89, 1.55, 23.35], [2.58, 0.76, 22.23], [4.12, 5.46, 22.24], [3.35, 3.12, 22.18], [4.92, 1.55, 21.09], [2.6, 2.31, 19.94], [1.04, 0.72, 20.01], [3.37, 6.25, 20.08], [4.78, 1.77, 18.84]], "relaxed_positions_A": [[3.08, 4.45, 7.15], [1.54, 5.24, 7.4], [1.54, 2.97, 7.97], [1.54, 0.52, 8.2], [0.0, 1.27, 8.65], [3.08, 5.21, 9.33], [3.08, 2.79, 9.76], [1.54, 3.58, 10.22], [1.54, 1.2, 10.66], [1.54, 5.12, 11.16], [0.0, 5.88, 11.62], [3.08, 3.49, 12.07], [3.08, 1.12, 12.55], [1.54, 1.87, 13.0], [1.54, 5.76, 13.47], [1.54, 3.39, 13.95], [6.15, 4.13, 14.43], [3.09, 1.77, 14.87], [3.09, 5.67, 15.34], [1.56, 0.17, 15.77], [1.54, 4.06, 16.23], [1.54, 1.75, 16.82], [6.17, 2.43, 17.24], [0.06, 0.09, 17.55], [0.0, 4.45, 7.15], [4.62, 5.24, 7.4], [4.62, 2.97, 7.97], [4.62, 0.52, 8.2], [3.08, 1.27, 8.65], [0.0, 5.21, 9.33], [0.0, 2.79, 9.76], [4.62, 3.58, 10.22], [4.62, 1.2, 10.66], [4.62, 5.12, 11.16], [3.08, 5.88, 11.62], [6.16, 3.49, 12.07], [6.16, 1.11, 12.54], [4.62, 1.87, 13.01], [4.62, 5.76, 13.48], [4.62, 3.39, 13.96], [3.09, 4.13, 14.44], [6.16, 1.76, 14.85], [0.0, 5.66, 15.34], [4.62, 0.14, 15.81], [4.62, 4.02, 16.3], [4.62, 1.71, 16.76], [3.03, 2.57, 17.53], [3.05, 0.18, 17.56], [5.63, 3.95, 31.04], [1.07, 2.29, 31.04], [0.27, 6.26, 31.29], [1.81, 4.69, 30.26], [5.68, 5.5, 28.98], [4.1, 3.89, 28.98], [0.27, 3.12, 28.93], [1.81, 4.69, 27.89], [5.66, 3.91, 26.74], [1.04, 2.33, 26.73], [0.27, 6.26, 26.74], [1.81, 4.69, 25.62], [5.67, 5.48, 24.5], [4.11, 3.91, 24.5], [0.27, 3.12, 24.5], [1.81, 4.69, 23.37], [5.67, 3.9, 22.23], [1.03, 2.34, 22.23], [0.27, 6.26, 22.25], [1.78, 4.68, 21.09], [5.65, 5.48, 20.01], [4.11, 3.94, 19.9], [0.27, 3.12, 19.89], [1.94, 4.5, 18.84], [2.55, 0.81, 31.04], [4.15, 5.43, 31.04], [3.35, 3.12, 31.29], [4.89, 1.55, 30.26], [2.6, 2.36, 28.98], [1.02, 0.75, 28.98], [3.35, 6.26, 28.93], [4.89, 1.55, 27.89], [2.58, 0.77, 26.74], [4.12, 5.47, 26.73], [3.35, 3.12, 26.74], [4.89, 1.55, 25.62], [2.59, 2.34, 24.5], [1.03, 0.77, 24.5], [3.35, 6.26, 24.5], [4.89, 1.55, 23.38], [2.58, 0.77, 22.27], [4.12, 5.47, 22.27], [3.35, 3.12, 22.21], [4.92, 1.57, 21.11], [2.58, 2.31, 19.95], [1.06, 0.75, 20.03], [3.36, 6.27, 20.1], [4.76, 1.79, 18.87]], "largest_force_eV_per_A": 0.066}, "run_times": ["structure search with the learned potential PET-MAD and D3 (96 atoms): 222 s on 16 vCPUs (AMD EPYC).", "r²SCAN+rVV10 relaxation of a slab in our DFT code, 7 runs (48 to 96 atoms): 39 to 350 s each on 16 vCPUs (AMD EPYC, Intel Xeon).", "r²SCAN+rVV10 single point of a slab in our DFT code, 7 runs (48 to 96 atoms): 28 to 331 s each on 16 vCPUs (AMD EPYC, Intel Xeon)."]}